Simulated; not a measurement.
{"formula": "Co3(PO4)4", "space_group": "P2_1/c", "property": "magnetic ground state among collinear orders", "method": {"name": "r²SCAN+U (U = 2.3 eV on Co)", "program": "dft", "known_error": "On oxides and halides with a U in our tests, it told rightly whether a magnet has a net moment or is an antiferromagnet in 158 of 184, missed measured ordered moments by 0.3 μB on average, and gave an order to 10 of 11 that really have none. Its competing phases and elements may have used any of our builds. Put on one zero, their energies agreed within 0.13 meV per atom in nine of ten, but about one magnetic run in fifty ended in another state."}, "notes": ["The moments are spins alone, and a site's is that within a sphere whose radius is about 0.4 of its atom's shortest bond.", "A label such as Co1 counts that element's sites, in the structure's order.", "In our tests on oxides, the gap in r²SCAN with a U missed measured ones by 0.5 eV on average, and was about as often too wide as too narrow."], "caution": "Some of these results are doubtful; see the notes after them.", "structure": {"cell": {"a": 8.049, "b": 5.093, "c": 15.728, "beta": 111.14}, "sites": [["Co", "2a", 0, 0, 0], ["Co", "4e", 0.3182, 0.1257, 0.2968], ["P", "4e", 0.029, 0.0152, 0.6453], ["P", "4e", 0.4294, 0.0801, 0.1195], ["O", "4e", 0.0409, 0.7432, 0.9221], ["O", "4e", 0.0596, 0.7222, 0.0941], ["O", "4e", 0.1117, 0.0344, 0.3116], ["O", "4e", 0.2057, 0.0736, 0.7213], ["O", "4e", 0.258, 0.112, 0.0394], ["O", "4e", 0.4017, 0.0135, 0.2088], ["O", "4e", 0.454, 0.1452, 0.8946], ["O", "4e", 0.4562, 0.6741, 0.8752]], "relaxed_in": "r²SCAN+U (U = 2.3 eV on Co)", "starting_structure": "a calculated one from the Alexandria database"}, "values": {"magnetic_order": "antiferromagnetic", "kind_of_order_is_decided_in_this_method": false, "net_moment_μB_per_formula_unit": 0.0, "site_moments_μB": {"Co1": [3.05, -3.05], "Co2": [2.97, -2.97], "O1": [0.27, -0.27], "O2": [0.24, -0.24], "O3": [0.19, -0.19], "O5": [0.1, -0.1], "O6": [0.16, -0.16], "O7": [0.35, -0.35], "O8": [0.37, -0.37]}, "list_of_orders": [{"order": "the ground state's order (spins opposed in all of the Co1–Co2 pairs at 4.49 Å, none of the Co2–Co2 pairs at 4.51 Å and none of the Co1–Co2 pairs at 5.13 Å)", "energy_meV_per_magnetic_atom": -22}, {"order": "spins opposed in all of the Co1–Co2 pairs at 4.49 Å, none of the Co2–Co2 pairs at 4.51 Å and all of the Co1–Co2 pairs at 5.13 Å", "energy_meV_per_magnetic_atom": -15.1}, {"order": "spins opposed in all of the Co1–Co2 pairs at 4.49 Å, all of the Co2–Co2 pairs at 4.51 Å and none of the Co1–Co2 pairs at 5.13 Å", "energy_meV_per_magnetic_atom": -5.8}, {"order": "parallel spins", "energy_meV_per_magnetic_atom": 0}]}, "ground_state": {"method": "r²SCAN+U", "program": "dft", "energy_above_hull_meV_per_atom": 183}, "notes_on_the_results": {"notes": ["By their coarse meshes of k-points, the list's energies can be several meV off.", "Spins are opposed in all of the Co1–Co2 pairs at 4.49 Å and in none of the Co2–Co2 pairs at 4.51 Å. The spins form alternating (102) layers, 4.5 Å apart.", "This is the lowest state found from 21 collinear starts. The list's distances and energies, per Co, are from rougher runs with fewer k-points, on one structure close to the final one. With the two compared states relaxed and with the full k-points, this state lies 1.9 meV per Co below parallel spins. The list leaves out further states, from +11.3 up.", "The electrons with a U may settle in several states, and this is the lowest that a search found in this cell."]}}